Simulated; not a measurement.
{"formula": "TbB4", "space_group": "P4/mbm", "property": "the elastic constants, and the bulk, shear and Young's moduli", "method": {"name": "small strains, starting from the crystal as relaxed in RPBE", "program": "our DFT code", "run_in": "RPBE", "as_run": ["Our DFT code strained the relaxed crystal, in RPBE."], "in_general": "The cell is strained slightly along each independent direction, its atoms are relaxed, and the elastic constants are read from the stresses, in the ground state's own method and magnetic order. The moduli are Hill's means for a dense polycrystal at 0 K. They say how a perfect crystal gives at first, and nothing of when it yields or breaks. Our DFT code, VASP or ABINIT gives the forces and stresses, and our own scripts fit the constants to them. Outside our DFT code they also relax the atoms, and they correct VASP's stress for its cutoff.", "caveats": ["Our PAW files hold the 4f electrons of Tb in the core, as those of a trivalent ion, so its 4f moments and levels are left out unless a method treats that shell by name."]}, "notes": ["Our DFT code strained the relaxed crystal, in RPBE."], "values": {"bulk_modulus_in_GPa": 172, "shear_modulus_in_GPa": 138, "Young's_modulus_in_GPa": 327}, "structure": {"cell": {"a": 7.163, "c": 4.061}, "sites": [["Tb", "4g", 0.1821, 0.6821, 0], ["B", "4e", 0, 0, 0.2032], ["B", "4h", 0.4128, 0.9128, 0.5], ["B", "8j", 0.0387, 0.1759, 0.5]], "relaxed_in": "RPBE", "starting_structure": "a measured one from the Crystallography Open Database"}, "notes_on_the_results": {"notes": ["Elastic constants in GPa (atoms relaxed under strains of about 2%, x along a and y in the plane of a and b): C₁₁ = 428, C₁₂ = 74.4, C₁₃ = 32.3, C₃₃ = 417, C₄₄ = 105, C₆₆ = 127.", "A polycrystal, by Hill's mean: bulk modulus 172 GPa, shear modulus 138 GPa, Young's modulus 327 GPa, Poisson's ratio 0.18."]}, "run_times": {"this_calculation": ["Our DFT code, RPBE relaxation in a fixed cell for the elastic constants, 4 runs (20 atoms, 1,700 k-points): from 38 s to 4.6 min (both of those: 6 steps) on 16 vCPUs, summing to 12 min."]}}